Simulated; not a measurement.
{"formula": "Sr8IrIn2", "space_group": "C2/m", "property": "electric field gradients and quadrupole couplings", "method": {"name": "r²SCAN", "program": "our DFT code", "known_error": "In our tests on 74 crystals, 83 quadrupole couplings of various elements lay typically 10% from the measured ones, and within 25% four times in five, though small ones can be far off."}, "notes": ["The gradients are for atoms at rest. Vzz is the tensor's principal value of largest size. A coupling is the size of eQVzz/h, for the isotope's tabulated quadrupole moment Q (Stone, IAEA, INDC(NDS)-0833, 2021). A site's number counts its element's sites in the structure's order. The gradients are calculated with harder PAW data than usual, which can change the gradients at elements other than Ir by about a tenth.", "Spin–orbit coupling is left out, which can move the gradients at and beside Ir and In. In our tests it moved some heavy elements' by next to nothing, and Bi's in Bi₂Se₃ by over half.", "The gradient at Ir is less sure than the known error says. In our repeats of gradients over 0.3 × 10²¹ V/m² that passed our other checks, our DFT code's and VASP's sizes differed by over a quarter at 17 of 48 sites of Ni and 12 of 44 of Ir, against 4% of all others."], "caution": "Some of these results are doubtful; see the notes after them.", "structure": {"cell": {"a": 19.942, "b": 5.795, "c": 7.626, "beta": 108.41}, "sites": [["Sr", "4i", 0.0925, 0, 0.4053], ["Sr", "4i", 0.1459, 0, 0.9477], ["Sr", "4i", 0.2878, 0, 0.71], ["Sr", "4i", 0.4772, 0, 0.2026], ["Ir", "2a", 0, 0, 0], ["In", "4i", 0.3192, 0, 0.2919]], "relaxed_in": "r²SCAN", "starting_structure": "a calculated one from the Alexandria database"}, "values": {"sites": {"Sr1": {"Vzz_1e21_V_per_m2": 4.79, "asymmetry": 0.96, "isotope": "87Sr", "quadrupole_coupling_size_MHz": 35.3, "highest_NQR_line_MHz": 5.42}, "Sr2": {"Vzz_1e21_V_per_m2": -2.4, "asymmetry": 0.71, "isotope": "87Sr", "quadrupole_coupling_size_MHz": 17.7, "highest_NQR_line_MHz": 2.82}, "Sr3": {"Vzz_1e21_V_per_m2": 2.06, "asymmetry": 0.26, "isotope": "87Sr", "quadrupole_coupling_size_MHz": 15.2, "highest_NQR_line_MHz": 2.52}, "Sr4": {"Vzz_1e21_V_per_m2": 3.24, "asymmetry": 0.66, "isotope": "87Sr", "quadrupole_coupling_size_MHz": 23.9, "highest_NQR_line_MHz": 3.83}, "In": {"Vzz_1e21_V_per_m2": -7.15, "asymmetry": 0.88, "isotope": "115In", "quadrupole_coupling_size_MHz": 134, "highest_NQR_line_MHz": 20.8}}}, "ground_state": {"method": "r²SCAN", "program": "our DFT code", "energy_above_hull_meV_per_atom": 67, "magnetic_order": "none"}, "notes_on_the_results": {"notes": ["By Löwdin's projections, Ir's d orbitals hold 8.30 electrons, and dxy + dx²−y² − (dxz + dyz)/2 − dz² is +0.01, with z along the axis of Vzz. These counts move charge from anions to cations, so they compare only between sites with like neighbours, and to about 0.03 electron. A positive imbalance makes Vzz more positive, but uneven p orbitals, which aren't counted, often outweigh it.", "At Sr1, Sr2, Sr3, Sr4 and In, a coarser mesh of k-points may change the gradient by up to a quarter, or by 0.04 × 10²¹ V/m² where it is small.", "Where the asymmetry is near 1, Vzz's sign and axis say little."]}, "run_times": {"this_property": ["Our DFT code, r²SCAN single point with electric field gradients, 2 runs (11 atoms, 800 eV cutoff): 51 s (243 k-points) and 89 s (480 k-points) on 16 vCPUs (AMD EPYC).", "Our DFT code, r²SCAN single point (11 atoms, 243 k-points): 23 s on 16 vCPUs (AMD EPYC).", "Together these used 43 vCPU-minutes."]}}